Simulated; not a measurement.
{"formula": "Rb2TaSBr5", "space_group": "I4mm", "property": "spin–orbit splittings at the band edges", "method": {"name": "r²SCAN with spin–orbit coupling", "program": "dft", "known_error": "In our tests on 11 semiconductors with no atom heavier than tellurium, r²SCAN's split-off energies were typically 5% under the measured ones (in Carrier and Wei, arXiv:cond-mat/0403409), while its gaps are usually too narrow, and its spin splittings have had only one test against measurement (Sakano et al., arXiv:1205.3005)."}, "notes": ["The bands, and so the gap, were made self-consistent with spin–orbit coupling, with no atom moved.", "Coordinates of k are in the reciprocal axes of the conventional cell.", "The remaining notes are on the crystal's structure and ground state.", "The gap of a halide in r²SCAN+rVV10 is typically 25 to 35% too narrow, by our tests."], "caution": "Some of these results are doubtful; see the notes after them.", "values": {"r²SCAN_gap_without_the_coupling_eV": 1.95, "r²SCAN_gap_with_the_coupling_eV": 1.87, "valence_top_at": "Γ", "conduction_bottom_at": "zone-boundary point k = (0, 0, 1)", "valence_spin_splitting_meV": 0, "valence_spin_splitting_coefficient_α_eV_Å": "under 0.05", "conduction_spin_splitting_meV": 0, "conduction_spin_splitting_coefficient_α_eV_Å": "under 0.05"}, "structure": {"cell": {"a": 7.276, "c": 10.593}, "sites": [["Rb", "4b", 0, 0.5, 0], ["Ta", "2a", 0, 0, 0.2237], ["S", "2a", 0, 0, 0.0166], ["Br", "2a", 0, 0, 0.4861], ["Br", "8c", 0.2468, 0.2468, 0.2515]], "relaxed_in": "r²SCAN+rVV10", "starting_structure": "a calculated one from the Alexandria database"}, "ground_state": {"method": "r²SCAN+rVV10", "program": "dft", "energy_above_hull_meV_per_atom": 0, "magnetic_order": "none"}, "notes_on_the_results": {"notes": ["Without the coupling, the valence edge at Γ has three levels within 168 meV. With it, the second pair of levels there lies 49 meV lower than the first, and the third 255 meV lower. The closest fit to one threefold level has a split-off energy of 162 meV. That doesn't count as a value, since without the coupling another level lies only 234 meV beyond them, and may be among those pairs.", "Without the coupling, the conduction edge isn't a threefold level that lies clear of the other bands, so it gets no split-off energy.", "Spins at the valence edge: the band's two branches lie within 1 meV of each other. Near Γ they have no splitting that is linear in k, or one with a coefficient under 0.05 eV Å. The fit gives about 0.005, which is too small to be resolved here.", "Spins at the conduction edge: the band's two branches lie within 1 meV of each other. Near the zone-boundary point k = (0, 0, 1) they have no splitting that is linear in k, or one with a coefficient under 0.05 eV Å. The fit gives about 0.040, which is too small to be resolved here."]}, "run_times": {"this_property": ["r²SCAN single point, 2 runs (9 atoms): 7 s (5×5×5 k-mesh) and 8 s (75 k-points) on 4 vCPUs.", "r²SCAN single point with band energies, 2 runs (9 atoms, 75 k-points): 10 s (bands at 11 k-points) and 19 s (bands at 43 k-points) on 4 vCPUs (Intel Xeon).", "r²SCAN+SOC single point with band energies (9 atoms, 75 k-points, with a search for the band edges over many further k-points): 25 s on 16 vCPUs (Intel Xeon).", "Together these used 9.6 vCPU-minutes."]}}